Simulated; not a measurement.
{"formula": "Ca3MnFe2O8", "space_group": "P2_1", "property": "surface energy and band edges", "of": {"face": "(1 0 0)", "termination": "2 O, with O at 0.63 Å beneath it as cut"}, "method": {"name": "r²SCAN+U (U = 1.7 eV on Mn and 2.5 eV on Fe) on a slab, with HSE06 for the band edges that are marked so", "program": "dft", "known_error": "Magnets with a gap are untested, and on ten faces of other crystals ionisation energies were on average 0.8 eV too low in r²SCAN and 0.4 eV off in HSE06, and up to 1.7 and 1.1 too low. No slab in those tests had a U."}, "notes": ["The slab was started in the crystal's magnetic order, and no other was tried at the face.", "The band edges are the crystal's own, and leave out the face's states in the gap.", "The moments are sizes, for each element's outermost atoms, however deep those lie. Each is within a sphere whose radius is about 0.4 of its atom's shortest bond, so a change in that bond at the face changes the value by that alone.", "The cut parts a slightly buckled plane of atoms, and a face that ends in the whole plane can have very different values.", "The cut breaks 10.1 Ca–O (2.39 to 2.40 Å), 6.7 Fe–O (1.90 to 1.96 Å) and 3.4 Mn–O (1.88 Å) bonds per nm², for the two new faces together.", "With a U, the d or f electrons at a face may have several states, and no other was sought.", "The slab is bare and stoichiometric. A learned potential (PET-OMat) chose its cut and starting positions, from which r²SCAN+U relaxed it, with its middle held. A reconstruction may have been missed.", "The remaining notes are on the crystal's structure and ground state.", "In our tests on oxides, the gap in r²SCAN with a U missed measured ones by 0.5 eV on average, and was about as often too wide as too narrow.", "r²SCAN+U can choose the wrong magnetic order, or give one to a crystal that really has none."], "structure": {"cell": {"a": 5.489, "b": 5.374, "c": 11.067, "beta": 90.14}, "sites": [["Ca", "2a", 0.2247, -0.0018, 0.1914], ["Ca", "2a", 0.2244, 0, 0.8079], ["Ca", "2a", 0.2355, 0.0407, 0.5001], ["Mn", "2a", 0.2595, 0.5189, 0.6691], ["Fe", "2a", 0.2594, 0.5187, 0.3328], ["Fe", "2a", 0.3166, 0.4618, 0.9985], ["O", "2a", 0.0031, 0.7857, 0.3516], ["O", "2a", 0.0208, 0.7766, 0.6473], ["O", "2a", 0.1792, 0.5439, 0.1452], ["O", "2a", 0.1818, 0.5413, 0.8486], ["O", "2a", 0.329, 0.5089, 0.5053], ["O", "2a", 0.3688, 0.1107, 0.0002], ["O", "2a", 0.4797, 0.2594, 0.6999], ["O", "2a", 0.4882, 0.2487, 0.301]], "relaxed_in": "r²SCAN+U (U = 1.7 eV on Mn and 2.5 eV on Fe)", "starting_structure": "a guess, made by putting other elements into another crystal's structure, and relaxing or resizing it with learned potentials", "slab": {"atoms": 112, "thickness_A": 22.0, "surface_cell": {"a": 5.37, "b": 11.07, "gamma": 90.0}}}, "values": {"surface_energy_J_per_m2": 1.42, "ionisation_energy_eV": 6.31, "electron_affinity_eV": 4.25, "ionisation_energy_hse06_eV": 6.91, "electron_affinity_hse06_eV": 3.85, "gap_at_face_eV": 1.22, "filled_surface_states_above_valence_top_eV": 0.42, "empty_surface_states_below_conduction_bottom_eV": 0.43, "tensile_surface_stress_averaged_over_directions_N_per_m": 0.8, "outer_atoms_move_out_from_slab_middle_A": {"O": -0.32}, "moment_within_spheres_of_topmost_atoms_μB": {"Fe": 3.55, "Mn": 2.54}, "their_moment_within_spheres_in_the_crystal_μB": {"Fe": 3.68, "Mn": 2.6}}, "ground_state": {"method": "r²SCAN+U", "program": "dft", "energy_above_hull_meV_per_atom": 0, "magnetic_order": "antiferromagnetic"}, "notes_on_the_results": {"notes": ["Another cut of this face gives 1.31 J/m²."]}, "run_times": {"this_property": ["The learned potential PET-OMat, first guess at the structure, which DFT may not use (56 atoms): 13 s on 4 vCPUs (Intel Xeon).", "The learned potential PET-OMat, screening and relaxations of candidate slabs, 5 runs: from 10 s (at most 96 atoms) to 9.1 min (at most 200 atoms, 10 faces) on 16 vCPUs, summing to 15 min.", "r²SCAN+U single point, 20 runs (spin-polarised): from 32 s (56 atoms, 6 k-points, cell with vacuum) to 12 min (112 atoms, 9 k-points, cell with vacuum) on 16 vCPUs, summing to 72 min.", "r²SCAN+U single point, 4 runs (spin-polarised, cell with vacuum): from 7.2 min (112 atoms, 55 k-points) to 36 min (168 atoms, 25 k-points) on 32 vCPUs, summing to 73 min.", "r²SCAN+U relaxation in a fixed cell, 9 runs (spin-polarised, cell with vacuum): from 36 s (56 atoms, 6 k-points, 6 steps) to 13 min (168 atoms, 6 k-points, 8 steps) on 16 vCPUs, summing to 40 min.", "r²SCAN+U single point with band energies (112 atoms, 55 k-points, bands at 22 k-points, spin-polarised, cell with vacuum): 12 min on 32 vCPUs (AMD EPYC).", "r²SCAN+U single point with band energies, 4 runs (spin-polarised): from 26 s (56 atoms, 12 k-points, bands at 1 k-point) to 17 min (112 atoms, 8 k-points, bands at 18 k-points, cell with vacuum) on 16 vCPUs, summing to 42 min.", "HSE06 single point with band energies (56 atoms, 12 k-points, bands at 2 k-points, spin-polarised): 3.3 min on 32 vCPUs (AMD EPYC).", "HSE06 single point, 3 runs (56 atoms, spin-polarised, cell with vacuum): from 4.5 min (6 k-points) to 6.0 min (8 k-points) on 16 vCPUs, summing to 15 min.", "HSE06 single point (112 atoms, 4 k-points, spin-polarised, cell with vacuum): 14 min on 32 vCPUs (Intel Xeon).", "Together these used 103 vCPU-hours.", "These runs were for 5 cuts of its faces together."]}}